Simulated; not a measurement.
{"formula": "La2Pd6AuB", "space_group": "C2/m", "property": "Bader charges", "method": {"name": "r²SCAN, with Bader's analysis of the density", "program": "our DFT code", "known_error": "In our tests on over 100 crystals, our DFT code's and VASP's mean charges of an element differed by 0.01 e in the median, and by about 0.3 e at most, in perchlorates, where our DFT code's match a calculation with all the electrons."}, "notes": ["Sites are numbered by element in the order of the structure's list, and are given only where an element's atoms differ by 0.05 e or more.", "A Bader charge is not an oxidation state: in a salt it's usually smaller, and in an alloy it also counts how the atoms share the space.", "Our own script averages the atoms' charges, and gives any maximum of the density on a bond between two like atoms of a non-metal or metalloid to those atoms.", "Electrons between the atoms, as in an electride, count as an atom's unless the density has a maximum there.", "The values leave out spin–orbit coupling."], "values": {"mean_charges_e": {"La": 1.64, "Pd": -0.47, "Au": -0.71, "B": 0.24}, "charges_of_unlike_sites_e": {"Pd1": -0.52, "Pd2": -0.44}, "mean_basin_volumes_Å3": {"La": 21.9, "Pd": 19.5, "Au": 23.2, "B": 6.0}}, "structure": {"cell": {"a": 9.766, "b": 5.726, "c": 7.467, "beta": 114.28}, "sites": [["La", "4i", 0.264, 0, 0.8242], ["Pd", "4i", 0.2786, 0, 0.2999], ["Pd", "8j", 0.0439, 0.243, 0.3343], ["Au", "2a", 0, 0, 0], ["B", "2d", 0, 0.5, 0.5]], "relaxed_in": "r²SCAN", "starting_structure": "a calculated one from the Alexandria database"}, "ground_state": {"method": "r²SCAN", "program": "our DFT code", "energy_above_hull_meV_per_atom": 34, "magnetic_order": "none"}, "run_times": {"this_property": ["Our DFT code, r²SCAN single point with Bader charges (10 atoms, 486 k-points): 25 s on 16 vCPUs (AMD EPYC)."]}}